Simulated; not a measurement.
{"formula": "Rb3NaAg2H6", "space_group": "P-3m1", "property": "orbital make-up of the electronic states", "method": {"name": "r²SCAN, with Löwdin's projections of the states", "program": "our DFT code", "known_error": "In our tests on 61 crystals, our DFT code and VASP agreed within 0.05 eV on a centre and 1 point on a share nine times in ten, but another choice of orbitals often changes a share by 10 to 60% of itself, and typically moves a centre by 0.1 eV, or by 0.3 for an early metal's d and 0.7 for a metal's p."}, "notes": ["Our DFT code projects the states on free atoms' orbitals, made orthogonal by Löwdin's method, and our own script averages over energy, so counts and shares are approximate.", "A shell's centre is the mean energy of the middle 80% of its filled states, over all its element's atoms, and its marks are the means around their 10% and 90% points. Its count includes its share of the bonds, so a formally empty shell has one too.", "Energies are from the valence-band top, and states are counted down to −12 eV, or −17 for Rb 4p. A shell may have gaps between its marks, so its centre is a mean and needn't be a level. Weight in a distant band can pull a mark far out, and the centre too.", "The shares of the highest filled and the lowest empty state are means over any states that are degenerate with them. Those within 0.3 eV can differ, since a flatter band nearby can outweigh that state.", "These states are calculated without spin–orbit coupling, which would split Rb 4p.", "The remaining notes are on the crystal's structure and ground state.", "The gap in r²SCAN is typically 20 to 30% too narrow, by our tests."], "caution": "Some of these results are doubtful; see the notes after them.", "structure": {"cell": {"a": 6.313, "c": 7.377}, "sites": [["Rb", "1a", 0, 0, 0], ["Rb", "2d", "1/3", "2/3", 0.2906], ["Na", "1b", 0, 0, 0.5], ["Ag", "2d", "1/3", "2/3", 0.7264], ["H", "6i", 0.1712, 0.8288, 0.7138]], "relaxed_in": "r²SCAN", "starting_structure": "a calculated one from the Alexandria database"}, "values": {"filled_shells": {"Rb 4p": {"electrons_per_atom": 6.0, "centre_eV": -10.84, "lower_mark_eV": -11.0, "upper_mark_eV": -10.7}, "Ag 4d": {"electrons_per_atom": 9.9, "centre_eV": -3.26, "lower_mark_eV": -4.1, "upper_mark_eV": -1.4}, "H 1s": {"electrons_per_atom": 1.5, "centre_eV": -1.98, "lower_mark_eV": -4.2, "upper_mark_eV": -0.2}}, "shares_within_0.3_eV_of_the_valence_band_top_percent": {"H 1s": 68, "Ag 4d": 24, "the rest": 8}, "shares_within_0.3_eV_of_the_conduction_band_bottom_percent": {"H 1s": 10, "Ag 4d": 1, "the rest": 90}, "shares_of_the_highest_filled_state_percent": {"H 1s": 71, "Ag 4d": 22, "the rest": 7}, "shares_of_the_lowest_empty_state_percent": {"H 1s": 5, "Ag 4d": 1, "the rest": 94}}, "ground_state": {"method": "r²SCAN", "program": "our DFT code", "energy_above_hull_meV_per_atom": 25, "magnetic_order": "none"}, "notes_on_the_results": {"notes": ["The highest energy at which Rb 4p holds most of the states is −10.58 eV, and the next band begins 5.85 eV above that.", "The rest of the states lies in shells that aren't named, such as most elements' outer s, or in no orbital, as between the atoms. At the conduction-band bottom it is so large that the named shells are a poor description. Most metals' empty p shells aren't projected on, so their neighbours' counts and shares take in part of that weight."]}, "run_times": {"this_property": ["Our DFT code, r²SCAN single point with density of states (12 atoms, 100 k-points, 800-point k-mesh for the density of states): 9 s on 16 vCPUs (Intel Xeon)."]}}